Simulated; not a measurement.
{"formula": "MnSb2S4", "space_group": "C2/m", "property": "electronic permittivity and Born charges", "method": {"name": "HSE06 perturbation theory, with the ions held, on the structure from r²SCAN+rVV10, in its magnetic order and averaged over that order's domains", "program": "dft", "known_error": "In our tests of HSE06 on 15 magnetic insulators, beside four in which it gave no value or didn't finish, the electronic permittivity was typically 6% from the measured one, and no crystal's mean error was much over 10%, except in two compounds of Eu, whose values were 20 and 51% too high, but no tested crystal was made of layers or chains."}, "notes": ["The structure's stability wasn't tested in HSE06.", "The values leave out spin–orbit coupling.", "The remaining notes are on the crystal's structure and ground state.", "A non-collinear magnetic order, of which none was calculated, may be lower.", "Without a U, the gap in r²SCAN+rVV10 of a compound with moments on an open d shell can be several times too narrow.", "r²SCAN+rVV10 can choose the wrong magnetic order, or give one to a crystal that really has none."], "caution": "Some of these results are doubtful; see the notes after them.", "structure": {"cell": {"a": 12.557, "b": 3.802, "c": 15.062, "beta": 113.94}, "sites": [["Mn", "2a", 0, 0, 0], ["Mn", "2c", 0, 0, 0.5], ["Sb", "4i", 0.2312, 0, 0.3736], ["Sb", "4i", 0.3546, 0, 0.1306], ["S", "4i", 0.0069, 0, 0.1674], ["S", "4i", 0.1608, 0, 0.6724], ["S", "4i", 0.3441, 0, 0.9623], ["S", "4i", 0.3876, 0, 0.5412]], "relaxed_in": "r²SCAN+rVV10", "starting_structure": "a calculated one from the Materials Project"}, "values": {"electronic_permittivity": null, "refractive_index": null, "principal_refractive_indices": null, "birefringence": null, "reflectance_below_the_gap": null, "electronic_polarisability_Å3_per_formula_unit": null, "electronic_permittivity_tensor": null, "born_charges_e": null}, "ground_state": {"method": "r²SCAN+rVV10", "program": "dft", "energy_above_hull_meV_per_atom": 2, "magnetic_order": "antiferromagnetic"}, "notes_on_the_results": {"notes": ["The numbers that follow are only as calculated, and are too unsure to count as results. The response to a field didn't converge with the k-points of our usual mesh, and a run on a finer one gave no result.", "Electronic permittivity ε∞, with the ions held: 10.14 along b, and from 7.08 to 7.92 in the plane of a and c, with a mean of 8.38. Well below the gap and above the vibrations, the mean gives a refractive index of 2.895, and the birefringence is 0.524.", "Born charges in e, as means over directions, with their range over an element's sites: Mn +2.64 to +2.65, Sb +4.00 to +4.08, S −2.74 to −2.65.", "Where the gap without exact exchange is narrow or closed, as it is here, HSE06's electronic permittivity can be far off."]}, "run_times": {"this_property": ["HSE06 single point (28 atoms, 18 k-points, spin-polarised): 1.7 min on 16 vCPUs (AMD EPYC).", "HSE06 DFPT permittivity and Born charges with their ground state (28 atoms, 18 k-points, spin-polarised): 76 min on 32 vCPUs (AMD EPYC).", "PBEsol+U single point, 2 runs (28 atoms, spin-polarised): 12 s (18 k-points) and 27 s (72 k-points) on 16 vCPUs (AMD EPYC).", "PBEsol+U single point with band energies, 4 runs (28 atoms, 72 k-points, spin-polarised): from 23 s (bands at 15 k-points) to 67 s (bands at 104 k-points) on 16 vCPUs (AMD EPYC), summing to 3.7 min.", "PBEsol+U DFPT permittivity and Born charges with their ground state (28 atoms, 18 k-points, spin-polarised): 6.9 min on 16 vCPUs (AMD EPYC).", "PBEsol+U DFPT permittivity and Born charges with their ground state (28 atoms, 40 k-points, 256-point k-mesh for the field's response in a reduced basis, spin-polarised): 8.4 min on 32 vCPUs (AMD EPYC).", "HSE06 DFPT permittivity and Born charges with their ground state, out of memory (28 atoms, 64 k-points, spin-polarised): 3.8 h on 32 vCPUs (AMD EPYC).", "Together these used 170 vCPU-hours."]}}